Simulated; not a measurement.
{"material": "amorphous As₄₄Ge₂₂Se₃₄", "family": "infrared chalcogenide glasses", "design": {"base": "As", "second": "Ge", "second_percent": 22, "third": "Se", "third_percent": 34, "fourth": null, "fourth_percent": 0}, "nominal_atomic_percent": {"As": 44.0, "Ge": 22.0, "Se": 34.0}, "method": "One cell of this glass, which learned potentials quenched from the melt and DFT then relaxed. One cell's values scatter about the glass's. The melts were cooled under a load, which was chosen to bring six trial glasses near their measured densities. So fast a quench leaves more disorder than a real glass has, and the composition may really crystallise or unmix. VASP then calculated the cells in r²SCAN+rVV10 at one k-point, without spin. A cell counts as relaxed if no force is over 0.15 eV/Å. A learned potential proposes how the ions follow a strain or a field, and directions in which it slides are pinned. That can leave one cell's modulus a fifth too high. The moduli are Voigt's averages, an upper bound. Neighbours are counted within 0.4 Å of the sum of their covalent radii but not across four-membered rings, and their means are over the atoms. The mean bond length averages each kind of bond's median. The formation energy is from the elements' crystals and molecules, whose runs had their own cutoff and k-meshes, with no correction. The electrons' responses are plain r²SCAN's. The spectrum is of independent electrons on a finer mesh, with the empty bands raised by HSE06's shift. Tauc's line is fitted where α is 100,000 to 400,000 per cm. The index is at 1550 nm, from that spectrum alone. The index leaves out the defects' absorption, below the Tauc gap or under 0.25 eV in r²SCAN. A nearly gapless cell's index can be a fifth from the others'.", "check_against_measurements": {"summary": "Against measurements on chalcogenide films and glasses, this method's mean error, and its root-mean-square error in a change, were: density 3% low and 4% (32 cases, and 1 with no value); Young's modulus 14% low and 20% (32 cases); index 7% high and 11% (18 cases); dielectric constant κ 4% high and 24% (8 cases, and 2 with no value); Tauc gap 22% low and 29% (27 cases). Over amorphous materials of all sorts, they were 1% high and 2% for 50 bond lengths, and 1% high and 13% for 53 coordination numbers. Between like materials the Tauc gap did no better than predicting no change. There were too few cases to judge dielectric constant κ. No formation energy or thermal conductivity was compared.", "properties": {"density": {"bar": "met", "least_change_taken_as_resolved": "10%"}, "Young's modulus": {"bar": "missed, with an error in a change of 20%, against a bar of 13% and 44% for predicting no change", "least_change_taken_as_resolved": "22%"}, "refractive index": {"bar": "missed, with an error in a change of 11%, against a bar of 3.5% and 22% for predicting no change", "least_change_taken_as_resolved": "13%"}, "mean bond length": {"bar": "missed, with an error in a change of 2.7% among films, against a bar of 2% and 22% for predicting no change", "least_change_taken_as_resolved": "4%"}, "mean coordination number": {"bar": "missed, with an error in a change of 13% (15% among films), against a bar of 10% and 69% for predicting no change", "least_change_taken_as_resolved": "17%"}}, "failed": {"Tauc gap, between like materials": "an error in a change of 29%, against a bar of 9% and 24% for predicting no change"}}, "doubts": ["Its gap in r²SCAN is under 0.25 eV on the spectrum's finer mesh, and defect levels often inflate such a cell's ε∞, which here is 9.7."], "atoms_in_the_cell": {"As": 44, "Ge": 22, "Se": 34}, "density_g_per_cm3": 4.447, "youngs_modulus_gpa": 23.487, "mean_coordination": 2.86, "mean_bond_length_angstrom": 2.445, "formation_energy_ev_per_atom": -0.011, "static_dielectric_constant": 13.945, "refractive_index": 3.255, "tauc_gap_ev": 0.922, "bulk_modulus_gpa": 16.167, "shear_modulus_gpa": 9.336, "electronic_dielectric_constant": 9.659, "hse06_gap_between_levels_at_gamma_ev": 0.711, "failures": [], "structure_from_the_learned_potential": {"cubic_cell_side_angstrom": 14.111, "positions_angstrom": {"As": [[12.472, 4.794, 13.457], [4.273, 13.42, 9.237], [6.761, 1.685, 5.031], [10.114, 4.099, 13.132], [5.394, 0.157, 12.817], [1.751, 6.808, 7.023], [11.0, 8.728, 7.687], [3.794, 9.687, 9.288], [1.058, 0.137, 12.887], [9.988, 5.458, 9.925], [2.121, 2.405, 12.908], [12.956, 1.15, 12.455], [3.572, 8.977, 13.03], [5.361, 6.359, 8.266], [12.811, 2.581, 0.332], [10.586, 13.333, 10.409], [5.005, 8.622, 5.798], [8.548, 10.962, 11.475], [3.445, 9.623, 2.332], [2.612, 8.933, 6.027], [5.499, 0.902, 1.985], [4.951, 3.008, 10.101], [1.042, 2.842, 1.057], [5.429, 10.034, 3.798], [6.284, 5.083, 10.191], [5.003, 12.385, 4.615], [10.684, 3.226, 10.847], [6.236, 11.361, 0.9], [5.218, 2.793, 3.436], [1.058, 4.03, 11.361], [8.148, 4.09, 8.905], [3.028, 6.423, 9.083], [4.849, 11.398, 7.835], [10.682, 11.163, 8.608], [12.209, 12.437, 7.181], [11.635, 13.509, 13.584], [1.796, 11.3, 3.029], [12.477, 0.054, 9.042], [3.865, 10.835, 11.484], [12.08, 11.877, 11.76], [6.915, 13.746, 3.582], [2.075, 5.695, 0.654], [3.75, 13.009, 2.627], [4.225, 6.855, 11.931]], "Ge": [[0.083, 7.092, 1.235], [13.173, 13.012, 1.383], [8.641, 11.566, 7.311], [9.629, 8.642, 5.66], [9.217, 5.812, 4.406], [4.511, 6.127, 0.128], [4.628, 2.571, 12.519], [8.668, 2.79, 3.833], [11.232, 0.404, 3.947], [2.166, 0.23, 3.856], [1.871, 6.148, 12.36], [0.324, 0.806, 2.362], [2.285, 8.046, 3.797], [0.308, 8.344, 8.258], [5.296, 6.377, 4.517], [2.816, 1.311, 6.765], [7.919, 12.22, 13.511], [5.885, 9.245, 13.847], [10.667, 0.073, 6.389], [0.602, 8.271, 11.84], [2.744, 3.996, 9.564], [1.369, 10.824, 11.351]], "Se": [[5.516, 3.908, 0.168], [1.506, 10.48, 8.834], [1.078, 13.291, 10.738], [2.97, 5.815, 3.766], [5.001, 0.838, 7.474], [8.734, 10.768, 5.071], [6.219, 13.753, 10.576], [13.011, 9.174, 6.535], [8.493, 2.308, 10.505], [5.199, 4.771, 6.505], [1.619, 13.497, 6.046], [7.282, 8.959, 11.894], [1.415, 2.52, 8.206], [13.122, 7.679, 10.099], [13.16, 8.388, 13.626], [7.709, 0.48, 13.447], [13.101, 1.882, 4.01], [11.466, 1.852, 7.721], [8.394, 13.912, 7.1], [8.015, 4.765, 2.643], [9.7, 1.264, 2.322], [8.014, 6.928, 6.127], [11.86, 12.319, 3.252], [14.082, 8.214, 3.307], [10.552, 7.637, 3.698], [10.589, 10.095, 12.359], [6.128, 7.425, 1.304], [10.256, 3.863, 5.285], [2.958, 2.446, 4.603], [6.944, 10.573, 8.642], [9.219, 6.091, 12.107], [12.427, 5.528, 1.63], [0.678, 11.316, 0.912], [8.611, 11.207, 1.416]]}}, "structure_relaxed_by_dft": {"cubic_cell_side_angstrom": 14.145, "positions_angstrom": {"As": [[12.424, 4.743, 13.496], [4.198, 13.451, 9.28], [6.798, 1.696, 4.99], [10.056, 3.975, 13.293], [5.358, 0.253, 12.906], [1.757, 6.752, 6.94], [11.056, 8.794, 7.638], [3.864, 9.653, 9.316], [1.089, 0.104, 12.931], [9.922, 5.581, 10.222], [2.111, 2.455, 12.871], [13.031, 1.124, 12.454], [3.618, 9.039, 13.142], [5.321, 6.374, 8.181], [12.841, 2.527, 0.342], [10.359, 13.545, 10.794], [5.088, 8.576, 5.778], [8.56, 11.038, 11.451], [3.497, 9.627, 2.358], [2.683, 8.876, 6.014], [5.651, 0.974, 1.902], [4.996, 3.092, 10.077], [1.046, 2.876, 1.01], [5.494, 10.032, 3.765], [6.243, 5.215, 10.185], [5.05, 12.388, 4.601], [10.627, 3.265, 10.966], [6.269, 11.395, 0.974], [5.497, 2.849, 3.234], [1.037, 4.127, 11.358], [8.18, 4.246, 8.964], [3.015, 6.413, 9.028], [4.785, 11.452, 7.844], [10.571, 11.044, 8.594], [12.206, 12.481, 7.478], [11.656, 13.525, 13.511], [1.874, 11.311, 3.109], [12.24, 0.082, 9.322], [3.911, 10.842, 11.511], [11.978, 11.867, 11.71], [6.969, 13.781, 3.557], [2.071, 5.804, 0.594], [3.684, 12.982, 2.682], [4.23, 6.988, 11.895]], "Ge": [[0.059, 7.17, 1.207], [13.284, 13.07, 1.338], [8.621, 11.59, 7.215], [9.644, 8.648, 5.622], [9.34, 5.747, 4.43], [4.544, 6.171, 0.055], [4.636, 2.653, 12.49], [8.8, 2.704, 3.897], [11.393, 0.338, 4.002], [2.225, 0.326, 3.931], [1.896, 6.268, 12.346], [0.39, 0.815, 2.391], [2.324, 8.026, 3.766], [0.313, 8.321, 8.17], [5.404, 6.321, 4.452], [2.769, 1.316, 6.822], [7.832, 12.27, 13.484], [5.953, 9.282, 13.905], [10.764, 0.054, 6.434], [0.487, 8.339, 11.865], [2.754, 3.994, 9.579], [1.472, 10.744, 11.266]], "Se": [[5.512, 3.971, 0.123], [1.57, 10.425, 8.781], [0.838, 13.076, 10.841], [3.044, 5.822, 3.658], [4.972, 0.812, 7.53], [8.667, 10.716, 5.006], [6.124, 13.745, 10.645], [13.075, 9.225, 6.449], [8.414, 2.38, 10.507], [5.194, 4.728, 6.48], [1.587, 13.537, 6.076], [7.153, 9.045, 11.849], [1.407, 2.376, 8.433], [13.114, 7.806, 10.063], [13.136, 8.515, 13.673], [7.718, 0.513, 13.375], [13.161, 1.937, 3.995], [11.463, 1.84, 7.827], [8.447, 13.922, 7.006], [8.18, 4.679, 2.654], [9.791, 1.124, 2.409], [8.137, 6.859, 6.182], [12.072, 12.321, 3.302], [14.138, 8.249, 3.288], [10.596, 7.632, 3.697], [10.503, 10.1, 12.446], [6.185, 7.419, 1.269], [10.398, 3.827, 5.331], [2.942, 2.482, 4.767], [6.918, 10.732, 8.649], [9.001, 5.969, 12.439], [12.493, 5.546, 1.619], [0.849, 11.422, 0.917], [8.685, 11.34, 1.344]]}}, "run_times": ["melt and quench on a learned NEP in LAMMPS, and an anneal on PET-MAD-S 1.6, 6 runs (100 atoms): 823 to 996 s each on 4 vCPUs (AMD EPYC, Intel Xeon).", "r²SCAN+rVV10 relaxation in VASP, 6 runs (100 atoms): 412 to 1,402 s each on 16 vCPUs (AMD EPYC, Intel Xeon).", "r²SCAN response to a field in VASP, 4 runs (100 atoms): 1,516 to 4,083 s each on 16 vCPUs (AMD EPYC, Intel Xeon).", "r²SCAN+rVV10 force constants in VASP, 3 runs (100 atoms): 419 to 675 s each on 16 vCPUs (AMD EPYC, Intel Xeon).", "r²SCAN+rVV10 elastic constants in VASP, 6 runs (100 atoms): 637 to 1,459 s each on 16 vCPUs (AMD EPYC).", "HSE06 levels in VASP, 4 runs (100 atoms): 131 to 210 s each on 16 vCPUs (AMD EPYC, Intel Xeon).", "r²SCAN optical spectrum in VASP, 4 runs (100 atoms): 516 to 710 s each on 16 vCPUs (AMD EPYC)."]}